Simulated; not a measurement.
{"material": "LaOs4Sb12", "space_group": "Im-3 (204)", "method": "Plane-wave PAW DFT in our DFT code, on a perfect, fully ordered crystal, which may really be disordered, or stable only at another pressure or temperature. The main method, r²SCAN, relaxed it at 0 K within its space group, and searched its primitive cell for a lower electronic or magnetic state. Its Fermi surface is in r²SCAN, PBEsol, LAK (the meta-GGA of Lebeda, Aschebrock and Kümmel), HSE06 and r²SCAN with spin–orbit coupling, all from that structure and any moments, with no further search. Spin–orbit coupling is left out unless it's named. The interpolated bands were cut into sheets at a row of energies, for a thermal mean at 295 K, and Chambers's formula was summed over the electrons' semiclassical orbits on them, without magnetic breakdown. Except in any section on phonons, the scattering isn't calculated. Every state is assumed to have either the same mean free path λ or the same relaxation time, whose size then cancels from the weak-field Hall coefficient. In r²SCAN, PBEsol, LAK and HSE06 the sheets are the program's coarser ones, since the run with the usual ones failed. The Hall tensors for assumed scattering in r²SCAN, PBEsol, LAK and HSE06, at 295 K, and any bands' parts of them, come instead from further runs, in which our own code summed the weak-field limit of Chambers's formula over the sheets' triangles, with no orbits. Those sheets were cut at the usual accuracy, though in PBEsol and HSE06 without the program's optional refinement.", "definitions": "The Hall tensor R is that of E = (R B) × J, and is negative for electrons. Its mean is a third of its trace. The Hall density is 1/|eR|, from that mean, and counts the carriers only for a single round pocket. ρλ is the resistivity times an equal path, and its mean is that of the mean conductivity. The Hall mobility is the size of the mean R over the mean resistivity, so in an anisotropic metal it mixes directions. It's left out where the anisotropy is extreme, or puts it above the mobility for every choice of axes. The ballistic conductance is per area of the named plane. x lies along a, y in the plane of a and b, and z at right angles to both.", "tests": "Our tests, as shares of a Hall tensor's largest component (or of 0.5e-10 m³/C, if that is more), for assumed scattering: in the main method, finer meshes and sheets moved about 4,000 metals' tensors at 0 K by a median 0.3%, about one in 100 by over 10%, and the worst by 56%. Our own sum over the triangles stands in for the orbits where the usual sheets failed, where ρλ differs over tenfold between directions, or where the tensors at 0 and 295 K lie very far apart. In PBEsol, VASP with BoltzTraP2 repeated 131 cells of up to 8 atoms within a median 2.5% for equal paths and 5% for equal times, though a tenth were over about 20% off, and the worst 73%. The finer settings moved the mean transverse magnetoresistance at 100 T nm by a median 0.3% of itself and up to 20%, where it's over 0.001%. HSE06's k-mesh is twice as coarse as the others', and neither it nor the phonons' meshes were tested.", "lab_check": "Our Hall coefficients missed their lab check, which was fixed beforehand for equal paths. In 15 nonmagnetic compounds at room temperature, two of them silicides and none an aluminide, the main method's differed from the measured ones by a median 59%, with one sign wrong, and 5 of 14 elements' signs were wrong too. For equal times the compounds' differed by 57%, with no sign wrong. With the phonons' own scattering they differed by 39%, with no sign wrong, in the 14 that gave a value. Most of the measurements are of films or were read off figures, and three doubtful ones were left out. Other studies of three of our worst misses, which we looked for only afterwards, differ from those used by up to tenfold and lie nearer to ours, so these figures may overstate our errors up to twofold.", "series": ["Crystals in Im-3 with 1 La, 4 Os and 12 X in the primitive cell: Hall coefficients"], "doubts": ["Some of these results are doubtful; see the notes after them."], "with_the_phonons'_scattering": "Its phonons weren't calculated, so its stability is unchecked too.", "Hall_coefficient_at_295_K_for_assumed_scattering_1e-10_m3_C": {"r²SCAN": {"equal_mean_free_paths": 20.7, "equal_relaxation_times": 25.2}, "PBEsol": {"equal_mean_free_paths": 18.6, "equal_relaxation_times": 22.4}, "LAK": {"equal_mean_free_paths": 23.2, "equal_relaxation_times": 27.2}, "HSE06": {"equal_mean_free_paths": 20.8, "equal_relaxation_times": 24.4}, "r²SCAN with spin–orbit coupling": {"equal_mean_free_paths": 21.5, "equal_relaxation_times": 41.8}}, "its_mean_for_equal_paths": {"sign": "All 5 methods with a value have it positive, though they share that assumption.", "range_across_methods_1e-10_m3_C": 4.6, "as_percent_of_their_mean_size": 22.0}, "from_that_mean": {"r²SCAN": {"sign": "as of holes", "Hall_density_1e22_per_cm3": 0.302, "Hall_density_per_atom": 0.073, "Hall_mobility_for_each_nm_of_path_cm2_V_s": 5.75}, "PBEsol": {"sign": "as of holes", "Hall_density_1e22_per_cm3": 0.336, "Hall_density_per_atom": 0.0811, "Hall_mobility_for_each_nm_of_path_cm2_V_s": 5.41}, "LAK": {"sign": "as of holes", "Hall_density_1e22_per_cm3": 0.269, "Hall_density_per_atom": 0.065, "Hall_mobility_for_each_nm_of_path_cm2_V_s": 6.15}, "HSE06": {"sign": "as of holes", "Hall_density_1e22_per_cm3": 0.3, "Hall_density_per_atom": 0.0724, "Hall_mobility_for_each_nm_of_path_cm2_V_s": 5.65}, "r²SCAN with spin–orbit coupling": {"sign": "as of holes", "Hall_density_1e22_per_cm3": 0.29, "Hall_density_per_atom": 0.0702, "Hall_mobility_for_each_nm_of_path_cm2_V_s": 4.86}}, "by_band_in_r²SCAN_for_equal_paths": {"about": "The bands near the Fermi level, upwards in energy, but for those with next to no part. Two that a screw axis sticks together on a face of the zone count as one.", "bands": [{"percent_of_the_conductivity": 0.4, "part_of_the_mean_Hall_coefficient_1e-10_m3_C": 0.253}, {"percent_of_the_conductivity": 0.7, "part_of_the_mean_Hall_coefficient_1e-10_m3_C": 0.395}, {"percent_of_the_conductivity": 17.7, "part_of_the_mean_Hall_coefficient_1e-10_m3_C": 6.56}, {"percent_of_the_conductivity": 81.1, "part_of_the_mean_Hall_coefficient_1e-10_m3_C": 13.4}]}, "magnetoresistance": {"about": "The rise of the resistivity in a field, in % and to no finer than 0.001, for equal paths. It depends only on the field times the path. A mean is over fields and currents along x, y and z. These values have no lab check.", "transverse_mean": {"r²SCAN": {"100 T nm": 2.6, "1000 T nm": 55.0}, "PBEsol": {"100 T nm": 2.6, "1000 T nm": 58.0}, "LAK": {"100 T nm": 3.0, "1000 T nm": 58.0}, "HSE06": {"100 T nm": 2.5, "1000 T nm": 58.0}, "r²SCAN with spin–orbit coupling": {"100 T nm": 1.7, "1000 T nm": 47.0}}, "longitudinal_mean": {"r²SCAN": {"100 T nm": 1.3, "1000 T nm": 24.0}, "PBEsol": {"100 T nm": 1.5, "1000 T nm": 26.0}, "LAK": {"100 T nm": 1.2, "1000 T nm": 18.0}, "HSE06": {"100 T nm": 1.3, "1000 T nm": 24.0}, "r²SCAN with spin–orbit coupling": {"100 T nm": 0.76, "1000 T nm": 20.0}}}, "Fermi_surface": {"r²SCAN": {"rho_lambda_1e-16_ohm_m2": 35.9, "mean_speed_1e5_m_s": 2.64, "ballistic_conductance_1e15_S_m2": {"(001)": 0.2, "(110)": 0.208, "(111)": 0.214}}, "PBEsol": {"rho_lambda_1e-16_ohm_m2": 34.4, "mean_speed_1e5_m_s": 2.66, "ballistic_conductance_1e15_S_m2": {"(001)": 0.21, "(110)": 0.217, "(111)": 0.223}}, "LAK": {"rho_lambda_1e-16_ohm_m2": 37.7, "mean_speed_1e5_m_s": 2.63, "ballistic_conductance_1e15_S_m2": {"(001)": 0.188, "(110)": 0.198, "(111)": 0.205}}, "HSE06": {"rho_lambda_1e-16_ohm_m2": 36.9, "mean_speed_1e5_m_s": 3.11, "ballistic_conductance_1e15_S_m2": {"(001)": 0.194, "(110)": 0.202, "(111)": 0.209}}, "r²SCAN with spin–orbit coupling": {"rho_lambda_1e-16_ohm_m2": 44.2, "mean_speed_1e5_m_s": 1.98, "ballistic_conductance_1e15_S_m2": {"(001)": 0.161, "(110)": 0.171, "(111)": 0.174}}}, "at_0_K": {"Hall_coefficient_1e-10_m3_C": {"r²SCAN": {"equal_mean_free_paths": 17.9, "equal_relaxation_times": 22.2}, "r²SCAN with spin–orbit coupling": {"equal_mean_free_paths": 14.7, "equal_relaxation_times": 25.8}}, "largest_change_of_a_component_with_finer_meshes_and_sheets_in_r²SCAN": {"equal_mean_free_paths": {"1e-10_m3_C": 0.026, "percent_of_the_largest_component": 0.1}, "equal_relaxation_times": {"1e-10_m3_C": 0.046, "percent_of_the_largest_component": 0.2}}}, "copper_calculated_likewise": {"Hall_coefficient_at_295_K_1e-10_m3_C": {"with_the_phonons'_scattering": {"r²SCAN": -0.399, "PBEsol": -0.389, "RPBE": -0.477}, "equal_mean_free_paths": {"r²SCAN": -0.357, "PBEsol": -0.358, "LAK": -0.35, "HSE06": -0.375}, "equal_relaxation_times": {"r²SCAN": -0.452, "PBEsol": -0.453, "LAK": -0.444, "HSE06": -0.472}}, "transverse_magnetoresistance_at_100_T_nm_percent": {"r²SCAN": 0.027, "PBEsol": 0.027, "LAK": 0.027, "HSE06": 0.028}}, "structure_in_r²SCAN": {"conventional_cell": {"lengths_A": [9.3668, 9.3668, 9.3668], "angles_deg": [90.0, 90.0, 90.0]}, "primitive_vectors_A": [[-4.6834, 4.6834, 4.6834], [4.6834, -4.6834, 4.6834], [4.6834, 4.6834, -4.6834]], "fractional_sites": [["La", 0.0, 0.0, 0.0], ["Os", 0.5, 0.5, 0.5], ["Os", 0.0, 0.0, 0.5], ["Os", 0.0, 0.5, 0.0], ["Os", 0.5, 0.0, 0.0], ["Sb", 0.4973, 0.3403, 0.1569], ["Sb", 0.1834, 0.3403, 0.8431], ["Sb", 0.8166, 0.6597, 0.1569], ["Sb", 0.5027, 0.6597, 0.8431], ["Sb", 0.1569, 0.4973, 0.3403], ["Sb", 0.8431, 0.1834, 0.3403], ["Sb", 0.1569, 0.8166, 0.6597], ["Sb", 0.8431, 0.5027, 0.6597], ["Sb", 0.3403, 0.1569, 0.4973], ["Sb", 0.3403, 0.8431, 0.1834], ["Sb", 0.6597, 0.1569, 0.8166], ["Sb", 0.6597, 0.8431, 0.5027]]}, "notes_on_the_results": {"doubts": ["In HSE06 the program warned of a possible lower state, with a gap or unpaired spins, though true metals can get that warning too. None was searched for."]}, "run_times": ["r²SCAN relaxation of the crystal, with a search for lower electronic states, in our DFT code (17 atoms): 271 s on 32 vCPUs (Intel Xeon).", "r²SCAN Fermi sheets at 295 K, with their orbits in a magnetic field, in our DFT code, in which at least one calculation stopped for want of memory: 126 s on 16 vCPUs (AMD EPYC).", "r²SCAN Fermi sheets at 295 K, with their orbits in a magnetic field, in our DFT code (17 atoms): 145 s on 16 vCPUs (Intel Xeon).", "r²SCAN Fermi sheets at 0 K, with their orbits in a magnetic field, in our DFT code, 2 runs (17 atoms): 37 to 106 s each on 16 vCPUs (Intel Xeon).", "PBEsol Fermi sheets at 295 K, with their orbits in a magnetic field, in our DFT code, in which at least one calculation stopped for want of memory: 117 s on 16 vCPUs (AMD EPYC).", "PBEsol Fermi sheets at 295 K, with their orbits in a magnetic field, in our DFT code (17 atoms): 73 s on 16 vCPUs (Intel Xeon).", "LAK Fermi sheets at 295 K, with their orbits in a magnetic field, in our DFT code, in which at least one calculation stopped for want of memory: 152 s on 16 vCPUs (Intel Xeon).", "LAK Fermi sheets at 295 K, with their orbits in a magnetic field, in our DFT code (17 atoms): 103 s on 16 vCPUs (Intel Xeon).", "HSE06 Fermi sheets at 295 K, with their orbits in a magnetic field, in our DFT code, in which at least one calculation stopped for want of memory: 158 s on 16 vCPUs (AMD EPYC).", "HSE06 Fermi sheets at 295 K, with their orbits in a magnetic field, in our DFT code (17 atoms): 53 s on 16 vCPUs (AMD EPYC).", "r²SCAN with spin–orbit coupling Fermi sheets at 295 K, with their orbits in a magnetic field, in our DFT code (17 atoms): 156 s on 16 vCPUs (AMD EPYC).", "r²SCAN with spin–orbit coupling Fermi sheets at 0 K, with their orbits in a magnetic field, in our DFT code (17 atoms): 93 s on 16 vCPUs (AMD EPYC).", "r²SCAN Fermi sheets at 295 K, for the sum over their triangles, in our DFT code (17 atoms): 517 s on 16 vCPUs (Intel Xeon).", "PBEsol Fermi sheets at 295 K, for the sum over their triangles, in our DFT code (17 atoms): 95 s on 16 vCPUs (Intel Xeon).", "LAK Fermi sheets at 295 K, for the sum over their triangles, in our DFT code, 2 runs (17 atoms): 88 to 395 s each on 16 vCPUs (AMD EPYC, Intel Xeon).", "HSE06 Fermi sheets at 295 K, for the sum over their triangles, in our DFT code (17 atoms): 154 s on 16 vCPUs (Intel Xeon)."]}